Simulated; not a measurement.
{"formula": "BaSrInGa", "space_group": "Amm2", "property": "relaxed structure and formation energy", "method": {"name": "r²SCAN", "program": "dft", "known_error": "On alloys and other crystals with few anions or none in our tests, it missed measured formation enthalpies by 0.05 eV per atom and volumes by 1.5% on average. Its competing phases and elements may have used any of our builds. Put on one zero, their energies agreed within 0.13 meV per atom in nine of ten, but about one magnetic run in fifty ended in another state."}, "notes": ["DFT took every step of the relaxation. No distortion of lower symmetry was looked for, except any that an order of spins or orbitals brings, so the crystal may be unstable against one.", "The hull is built from a list of measured and predicted phases of these elements, in the same method. Most of those were relaxed by a learned potential and then loosely by DFT, which in a few left the potential's cell as it was.", "The states at the Fermi level are averaged over about 0.1 eV.", "Our list of phases has no other structure of this formula, so none was compared."], "caution": "Some of these results are doubtful; see the notes after them.", "values": {"formation_energy_eV_per_atom": -0.47, "energy_above_hull_meV_per_atom": 71, "cohesive_energy_eV_per_atom": 2.74, "band_gap_eV": 0.0, "states_at_fermi_level_per_eV_per_atom": 0.7, "unenhanced_sommerfeld_coefficient_mJ_per_K2_per_mol_of_atoms": 1.66, "density_g_per_cm3": 4.72, "volume_Å3_per_atom": 35.98, "magnetic_order": "none", "dimensions_of_bonding": 3, "is_polar": true, "nearest_neighbours_Å": {"In–Ga": 2.92, "Sr–Ga": 3.44, "Ba–In": 3.54}, "neighbours": {"Ba": "4 In at 3.54 Å, 3 Ga (1 at 3.66 and 2 at 3.68 Å) and 4 Sr at 4.32 Å", "Sr": "4 Ga at 3.44 Å, 3 In (2 at 3.44 and 1 at 3.96 Å) and 4 Ba at 4.32 Å", "In": "2 Ga at 2.92 Å (111° apart), 3 Sr (2 at 3.44 and 1 at 3.96 Å) and 4 Ba at 3.54 Å", "Ga": "2 In at 2.92 Å (111° apart), 4 Sr at 3.44 Å and 3 Ba (1 at 3.66 and 2 at 3.68 Å)"}, "lowest_mixture_of_other_formulas": [{"formula": "BaIn", "space_group": "Cmcm", "share_of_atoms": 0.5, "formation_energy_eV_per_atom": -0.579, "structure_is_from": "the Materials Project"}, {"formula": "Sr8Ga7", "space_group": "P2_13", "share_of_atoms": 0.417, "formation_energy_eV_per_atom": -0.481, "structure_is_from": "the Materials Project"}, {"formula": "SrGa2", "space_group": "P6/mmm", "share_of_atoms": 0.083, "formation_energy_eV_per_atom": -0.602, "structure_is_from": "the Materials Project"}], "energy_above_that_mixture_meV_per_atom": 71}, "structure": {"cell": {"a": 4.796, "b": 4.598, "c": 13.053}, "sites": [["Ba", "2a", 0, 0, 0], ["Sr", "2b", 0.5, 0, 0.289], ["In", "2b", 0.5, 0, 0.5926], ["Ga", "2a", 0, 0, 0.72]], "relaxed_in": "r²SCAN", "before_relaxation": {"source": "a calculated one from the Alexandria database", "space_group": "Amm2", "cell": {"a": 4.906, "b": 4.485, "c": 13.185}, "sites": [["Ba", "2a", 0, 0, 0], ["Sr", "2b", 0.5, 0, 0.2917], ["In", "2b", 0.5, 0, 0.5921], ["Ga", "2a", 0, 0, 0.7226]]}}, "notes_on_the_results": {"notes": ["Started from a learned potential's guess instead, DFT relaxes the crystal into another form, which isn't clearly lower.", "The formation energy is relative to bcc Ba, fcc Sr (ferromagnetic in r²SCAN, unlike the real metal; the moments lower that metal by about 8 meV per Sr atom), tetragonal In and α-Ga.", "No moments survive from a start with parallel spins."]}, "run_times": {"relaxation_and_ground_state": ["The learned potential PET-MAD, first guess at the structure, which DFT may not use (4 atoms): 12 s on 4 vCPUs (AMD EPYC).", "r²SCAN single point, 8 runs (4 atoms): from 8 s (200 k-points, light settings) to 30 s (200 k-points, spin-polarised, light settings) on 4 vCPUs (AMD EPYC), summing to 1.8 min.", "r²SCAN relaxation, 4 runs (4 atoms): from 28 s (256 k-points, spin-polarised, 7 steps) to 85 s (1,440 k-points, spin-polarised, 5 steps) on 16 vCPUs (AMD EPYC), summing to 3.6 min.", "r²SCAN relaxation, 2 runs (4 atoms): 8 s (120 k-points, 4 steps) and 30 s (270 k-points, 7 steps) on 4 vCPUs (AMD EPYC).", "r²SCAN single point with band energies (4 atoms, 324 k-points, bands at 262 k-points): 15 s on 4 vCPUs (AMD EPYC).", "Together these used 69 vCPU-minutes."]}}